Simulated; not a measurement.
{"formula": "MnFeNb4O12", "space_group": "P2_1", "property": "refractive index and optical absorption", "method": {"name": "r²SCAN+U by independent particles, moved to HSE06's gap, without excitons, local fields, phonons or spin–orbit coupling", "program": "dft", "known_error": "We have no test on magnets, and in our tests on 54 other crystals with direct gaps over 1.2 eV, it missed the refractive index measured below the gap by 3% on average."}, "notes": ["In a magnet one shift for all transitions is crude, and those within an ion's own shell, which colour many such crystals, are missing.", "The onsets share the error of HSE06's gap. In our tests on 44 magnetic insulators of 3d metals, HSE06 missed the measured gap, mostly an edge of absorption, by 0.7 eV on average, and was usually too wide.", "The remaining notes are on the crystal's structure and ground state.", "In our tests on oxides, the gap in r²SCAN with a U missed measured ones by 0.5 eV on average, and was about as often too wide as too narrow.", "r²SCAN+U can choose the wrong magnetic order, or give one to a crystal that really has none.", "With a U, an order of the d orbitals can distort a crystal far more than it really does."], "caution": "The crystal's structure or ground state is in some doubt; see the notes after the results.", "values": {"refractive_index_at_long_wavelengths": 2.31, "electronic_permittivity": 5.34, "refractive_index_at_589_nm": 2.43, "refractive_index_at_589_nm_by_polarisation": {"at 3° from c": 2.35, "nearly perpendicular to the bc plane": 2.45, "along b": 2.48}, "birefringence_at_long_wavelengths": 0.104, "birefringence_at_589_nm": 0.136, "abbe_number": null, "onset_of_direct_absorption_at_1_per_μm_eV": 2.68, "onset_above_band_gap_eV": 0.06, "onset_of_direct_absorption_at_10_per_μm_eV": 3.37, "direct_absorption_at_589_nm_per_μm": 0, "efficiency_of_an_ideal_solar_cell_0.5_μm_thick_by_direct_absorption_percent": 7.7}, "structure": {"cell": {"a": 5.064, "b": 14.393, "c": 5.772, "beta": 90.2}, "sites": [["Mn", "2a", 0.2483, 0, 0.4212], ["Fe", "2a", 0.2525, 0.5008, 0.921], ["Nb", "2a", 0.2476, 0.3386, 0.4357], ["Nb", "2a", 0.249, 0.1616, 0.9341], ["Nb", "2a", 0.2514, 0.8384, 0.9289], ["Nb", "2a", 0.2526, 0.6614, 0.4294], ["O", "2a", 0.0684, 0.0983, 0.6502], ["O", "2a", 0.0689, 0.402, 0.1545], ["O", "2a", 0.079, 0.7447, 0.12], ["O", "2a", 0.0797, 0.7556, 0.6191], ["O", "2a", 0.095, 0.081, 0.1303], ["O", "2a", 0.1035, 0.419, 0.6416], ["O", "2a", 0.4021, 0.5815, 0.6315], ["O", "2a", 0.4048, 0.918, 0.1291], ["O", "2a", 0.4198, 0.2437, 0.6271], ["O", "2a", 0.4205, 0.2548, 0.1272], ["O", "2a", 0.4284, 0.5968, 0.1446], ["O", "2a", 0.4317, 0.9009, 0.6448]], "relaxed_in": "r²SCAN+U (U = 1.7 eV on Mn and 2.5 eV on Fe)", "starting_structure": "a calculated one from the Materials Project"}, "ground_state": {"method": "r²SCAN+U", "program": "dft", "energy_above_hull_meV_per_atom": 1, "magnetic_order": "antiferromagnetic"}, "notes_on_the_results": {"notes": ["Every transition is moved up by 0.52 eV, which makes the least direct gap 2.62 eV, as in HSE06. That is also its band gap. The calculated cell, of 72 atoms, is nearly 6 copies of a smaller one, whose bands it folds together, so the least direct gap here may be an indirect gap of that smaller cell.", "The transition across r²SCAN+U's least direct gap is forbidden or nearly so: its Kane energy 2|p|²/m is under 0.01 eV. The first transition at that point whose mean Kane energy is 1 eV or more lies 2.12 eV higher.", "Some polarisation reaches 1 per μm at 2.66 eV, and at 2.77 eV all of them do, a spread of 0.10 eV. The first polarisation lies along b and the last along c, 90° apart.", "Up to 10 eV, the mean ε₂, smoothed by 0.1 eV, has peaks of 0.40 at 2.8 eV, 2.5 at 3.5 eV, 2.7 at 4.3 eV and 7.4 at 6.3 eV.", "The mean index rises by 0.1218 from 656 to 486 nm, for an Abbe number of 11.7, which doesn't count, since the crystal absorbs at or near those wavelengths.", "Sunlight (AM1.5G) offers 4.8 mA/cm² above the band gap of 2.62 eV, of which a film 500 nm thick on a mirror, with no reflection at its front, absorbs 3.6. With only the radiative loss of a perfect absorber with that gap, a film's efficiency would be 7.7%.", "The remaining notes are on the crystal's structure and ground state.", "The crystal's structure is within 0.1 Å of space group P2_12_12.", "The crystal's relaxation began in space group P2_12_12 with 36 atoms in the primitive cell, and didn't keep that symmetry."]}, "run_times": {"this_property": ["HSE06 single point (72 atoms, 6 k-points, spin-polarised): 1.7 min on 32 vCPUs (AMD EPYC).", "r²SCAN+U single point with independent-particle optics (72 atoms, 48 k-points, 24-point k-mesh for the optics, 621 bands, k·p interpolation between the k-points, spin-polarised): 8.2 min on 16 vCPUs (AMD EPYC).", "r²SCAN+U single point with independent-particle optics (72 atoms, 48 k-points, 1 k-point for the optics, 217 empty bands, spin-polarised): 26 min on 16 vCPUs (AMD EPYC).", "Together these used 10 vCPU-hours."]}}